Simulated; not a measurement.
{"formula": "Ag5Sb", "space_group": "Amm2", "property": "electric field gradients and quadrupole couplings", "method": {"name": "r²SCAN", "program": "dft", "known_error": "In our tests on 74 crystals, 83 quadrupole couplings of various elements lay typically 10% from the measured ones, and within 25% four times in five, though small ones can be far off."}, "notes": ["The gradients are for atoms at rest. Vzz is the tensor's principal value of largest size. A coupling is the size of eQVzz/h, for the isotope's tabulated quadrupole moment Q (Stone, IAEA, INDC(NDS)-0833, 2021). A site's number counts its element's sites in the structure's order.", "Spin–orbit coupling is left out, which can move the gradients at and beside Sb. In our tests it moved some heavy elements' by next to nothing, and Bi's in Bi₂Se₃ by over half."], "caution": "Some of these results are doubtful; see the notes after them.", "structure": {"cell": {"a": 4.732, "b": 3.014, "c": 15.992}, "sites": [["Ag", "2a", 0, 0, 0], ["Ag", "2a", 0, 0, 0.3126], ["Ag", "2a", 0, 0, 0.6563], ["Ag", "2b", 0.5, 0, 0.2071], ["Ag", "2b", 0.5, 0, 0.5534], ["Sb", "2b", 0.5, 0, 0.8855]], "relaxed_in": "r²SCAN", "starting_structure": "a calculated one from the Alexandria database"}, "values": {"sites": {"Ag1": {"Vzz_1e21_V_per_m2": -1.26, "asymmetry": 0.45}, "Ag2": {"Vzz_1e21_V_per_m2": 0.67, "asymmetry": 0.01}, "Ag3": {"Vzz_1e21_V_per_m2": 1.11, "asymmetry": 0.64}, "Ag4": {"Vzz_1e21_V_per_m2": -1.75, "asymmetry": 0.42}, "Ag5": {"Vzz_1e21_V_per_m2": -0.94, "asymmetry": 0.51}, "Sb": {"Vzz_1e21_V_per_m2": 8.56, "asymmetry": 0.89, "Vzz_axis": "along b (towards a neighbouring Sb)", "isotope": "121Sb", "quadrupole_coupling_size_MHz": 112, "highest_NQR_line_MHz": 30.2}}}, "ground_state": {"method": "r²SCAN", "program": "dft", "energy_above_hull_meV_per_atom": 83, "magnetic_order": "none"}, "notes_on_the_results": {"notes": ["At Sb, a coarser mesh of k-points changes the gradient by 8%.", "By Löwdin's projections, Sb's p orbital along the axis of Vzz holds 1.04 electrons, and the two across it 1.33 each on average. These counts move charge from anions to cations, so they compare only between sites with like neighbours, and to about 0.03 electron. In our tests such counts followed large changes of a gradient, but not always those of about 10%.", "At Ag1, Ag2, Ag3, Ag4 and Ag5, a coarser mesh of k-points may change the gradient by up to a quarter, or by 0.04 × 10²¹ V/m² where it is small.", "Where the asymmetry is near 1, Vzz's sign and axis say little.", "The remaining notes are on the crystal's structure and ground state.", "Another structure of this formula, one from Alexandria in space group Cmmm, lies 45 meV per atom below the crystal."]}, "run_times": {"this_property": ["r²SCAN single point with electric field gradients (6 atoms, 3,600 k-points): 36 s on 16 vCPUs (Intel Xeon).", "r²SCAN single point with electric field gradients (6 atoms, 1,620 k-points): 95 s on 4 vCPUs (Intel Xeon).", "r²SCAN single point (6 atoms, 972 k-points): 82 s on 4 vCPUs (Intel Xeon).", "Together these used 21 vCPU-minutes."]}}